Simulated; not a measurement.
{"title": "SiH₂* → SiH* + H*, bridging neighbouring atoms of two dimers in one row (Ge and Sn) on Ge(001)-2×1", "sort": "decomposition of an adsorbed fragment", "process": "epitaxy on Ge from the vapour, or its doping, pretreatment or contamination", "equation": "SiH₂* → SiH* + H*", "surface": "Ge(001)-2×1: rows of dimers, eight to a cell. It is clean but for the reacting site. The site is neighbouring atoms of two dimers in one row (Ge and Sn), which the group bridges. In the equation, * marks a group on the surface.", "series": [{"series": "decomposition of an adsorbed fragment, as the site's atoms change (reaction: SiH₂* → SiH* + H*; crystal: Ge; face: (001)-2×1; cover of the other sites: none; site: neighbouring atoms of two dimers in one row, bridged)", "what_changes": "the site's atoms", "here": "bridging neighbouring atoms of two dimers in one row (Ge and Sn)"}, {"series": "decomposition of an adsorbed fragment, as the site changes (reaction: SiH₂* → SiH* + H*; crystal: Ge; face: (001)-2×1; cover of the other sites: none; site's atoms: Ge and Sn)", "what_changes": "the site", "here": "bridging neighbouring atoms of two dimers in one row (Ge and Sn)"}], "method": {"slab": "The slab has 7 atomic layers, and was built at the bulk's r²SCAN+rVV10 lattice constants. Its lowest two layers are held, as is the underside's ending of H. The top's reconstruction and cover were chosen, and weren't tested against others. For this record DFT relaxed all but the 64 held atoms of the slab's 147 (SnGe₁₁₁SiH₃₄), in a periodic cell of 16.00 by 16.00 Å at 90° (2.56 nm²) that is 25 Å high.", "dft": "Plane-wave PAW DFT in our DFT code, with a cutoff of 510 eV (around which the plane waves fade out), the single k-point (0.25, 0.25), Gaussian smearing of 0.02 eV and a dipole correction. Structures were converged on r²SCAN+rVV10's own forces, to 0.03 eV/Å unless a doubt says otherwise, by our optimiser, in which a learned potential only chooses the next point. Each energy is then a single point with a search for lower electronic states, magnetic ones included. The values in HSE06-D3(BJ), rev-vdW-DF2 and RPBE are such single points on r²SCAN+rVV10's structures, and not those methods' own minima or saddles. RPBE has no dispersion term, so can put a state that dispersion binds, as it does a large adsorbed molecule, far too high.", "search": "Paths were searched with the potential PET-MAD (PET-MAD-S 1.6, learned from r²SCAN without spin), with D3(BJ) added. From 4 choices of reacting atoms it relaxed 112 poses with the bonds half made, tried to climb from 5 of them to saddles, and drove the bonds from 10 other starts, and found 13 paths, repeats included. The choices were of these sorts: the group's H moves to a surface Ge atom that is bonded to its site; the group's H moves to a surface Ge atom that is three or more bonds from its site. 4 of the lowest paths were then tried in DFT. The record gives one that runs downhill from the gas if there is one, and otherwise the lowest, preferring those without side reactions. Each saddle has a negative curvature in DFT, and was followed down on both sides. A lower path, or another reaction altogether, may exist.", "zero_point_terms": "They are harmonic, from the vibrations of 8 atoms at and around the reacting bonds, with all the others held. Each is for r²SCAN+rVV10's own states, and needn't suit a method whose value is between others.", "warnings": "The optimiser's points go through the program's interface for dynamics, which can warn of a trajectory's energy whenever the search jumps to an unrelated structure. A real change of electronic state at a given structure shows against its single point, and is then listed as a doubt."}, "known_errors": ["This sort of step missed our check against measurements. Against a barrier that we estimated from the measured lifetime of SiH₃ on Si(001) and an assumed prefactor, with zero-point terms added and the lowest of our mechanisms, r²SCAN+rVV10 was 0.34 eV too low (36% of its size). On the same structures the error was 0.34 eV (37%) in HSE06-D3(BJ), 0.53 eV (56%) in rev-vdW-DF2, 0.40 eV (43%) in RPBE.", "In 94 random steps of this kind, a second search with two to four times the tries found a path more than 0.1 eV lower, or one with no barrier, in 6, where barriers averaged 1.0 eV. Six slower ones hadn't ended, and neither search can find a mechanism that wasn't among its routes.", "On our structures, mostly of non-metals, VASP's single points repeated 133 of r²SCAN+rVV10's barriers to 0.008 eV on average (1% of their mean size), and 159 reaction energies to 0.012 eV (1%). A finer k-mesh moved such values by under 0.01 eV on average (under 1%), and by 0.17 eV at most.", "Energies are electronic ones, extrapolated to no smearing, with no zero-point, thermal or entropy terms and no spin–orbit coupling. They hold for this slab and coverage, and the slab's size wasn't varied for this case."], "doubts": ["Some of these results are doubtful; see the notes after them."], "reacting_bonds": {"site_and_mechanism": "the group's H moves to a surface Ge atom that is bonded to its site", "bonds_to_form": ["H147–Ge12"], "bonds_to_break": ["Si145–H147"]}, "outcome": "Two saddles were found on the path.", "values": [{"quantity": "barrier", "definition": "The energy of saddle 1 less that of the path's start. It's the path's largest rise from a minimum to a later saddle. In rev-vdW-DF2 and RPBE, another of the path's saddles or minima gives a larger value, which is the one given.", "eV": {"r²SCAN+rVV10": 0.97, "HSE06-D3(BJ)": 0.98, "rev-vdW-DF2": 0.83, "RPBE": 0.87}, "agreement": "The slab's 3 methods with dispersion span 0.15 eV, or 15% of r²SCAN+rVV10's value.", "zero_point_term_to_add_eV": {"r²SCAN+rVV10": -0.06}}, {"quantity": "reverse barrier, with further reactions"}, {"quantity": "reaction energy, with further reactions"}, {"quantity": "reaction energy to the lowest product found"}], "rate_constants": {"about": "log₁₀ of rates in s⁻¹ over one saddle at one site, by harmonic transition-state theory. Each takes its method's energies, and r²SCAN+rVV10's quantum vibrations of the atoms that the zero-point terms cover, with those under 50 cm⁻¹ raised to that. The spread is that of the methods with dispersion. It isn't the whole error, since tunnelling, other paths, anharmonic motion and the other atoms' entropy are left out. None is given where a barrier is too low for the theory, or from a molecule that the method binds by under 3kT. They haven't been checked against measurements, and aren't rates of growth or etching.", "tables": [{"of": "From the path's start over saddle 1.", "rates": [{"celsius": 300, "log10_per_second": {"r²SCAN+rVV10": 5.0, "HSE06-D3(BJ)": 4.9, "rev-vdW-DF2": 6.4, "RPBE": 6.1}, "spread_in_decades": 1.5}, {"celsius": 400, "log10_per_second": {"r²SCAN+rVV10": 6.2, "HSE06-D3(BJ)": 6.2, "rev-vdW-DF2": 7.4, "RPBE": 7.1}, "spread_in_decades": 1.2}, {"celsius": 500, "log10_per_second": {"r²SCAN+rVV10": 7.2, "HSE06-D3(BJ)": 7.1, "rev-vdW-DF2": 8.2, "RPBE": 7.9}, "spread_in_decades": 1.1}]}]}, "states": {"about": "All of these are r²SCAN+rVV10's, unless a key names another method. An atom's number is its place in the cell, and a bonded neighbour is any atom within about 1.3 times the sum of the covalent radii, which at a saddle can be a mere contact. Energies count from the surface before the step, with any arriving gas far away. An imaginary wavenumber is from DFT's curvature along a direction that the optimiser's model gave, so its size is a lower limit. Stiff vibrations are the harmonic ones above 1300 cm⁻¹, of the atoms around the reacting bonds alone. Bader's charges are left out where their basins were doubtful, and on a slab with covalent bonds between like atoms, where their signs can mislead. Löwdin's are on another scale, and are too positive by the electrons that their orbitals miss, as their mean shows. A slab's gap and edges are those of the whole thin slab at its k-points, surface states and underside included, so they aren't the material's own. Those points omit Γ, so they can overstate even the slab's gap, and serve only to compare states. The dipole is the whole cell's, and is positive where its positive end is on top.", "in_order": [{"state": "the surface before the step", "is": "a minimum", "energy_eV": 0.0, "lengths_Å": {"H147–Ge12": 4.73, "Si145–H147": 1.49}, "stiff_vibrations_per_cm": [2146, 2171], "bonded_neighbours_Å": {"Ge12": "Ge28 2.43, Ge24 2.43, Ge11 2.50", "Si145": "H147 1.49, H146 1.49, Ge11 2.44, Sn15 2.67", "H147": "Si145 1.49"}, "loewdin_charges_e": {"Ge12": 0.2, "Si145": 0.3, "H147": -0.06, "mean of all atoms": 0.03}, "gap_eV": {"r²SCAN+rVV10": 0.72, "HSE06-D3(BJ)": 1.06}, "band_edges_from_the_vacuum_eV": {"r²SCAN+rVV10": {"highest_filled": -5.07, "lowest_empty": -4.35}, "HSE06-D3(BJ)": {"highest_filled": -5.17, "lowest_empty": -4.11}}, "dipole_e_Å": -0.04}, {"state": "the path's start", "is": "a minimum", "energy_eV": -0.14, "lengths_Å": {"H147–Ge12": 3.33, "Si145–H147": 1.49}, "stiff_vibrations_per_cm": [2182, 2210], "bonded_neighbours_Å": {"Ge12": "Si145 2.37, Ge24 2.45, Ge28 2.45, Ge11 2.61", "Si145": "H146 1.49, H147 1.49, Ge11 2.36, Ge12 2.37", "H147": "Si145 1.49"}, "loewdin_charges_e": {"Ge12": -0.08, "Si145": 0.39, "H147": -0.05, "mean of all atoms": 0.03}, "gap_eV": {"r²SCAN+rVV10": 0.66, "HSE06-D3(BJ)": 1.01}, "dipole_e_Å": 0.03, "other_bonds_since_the_reactants": "Ge12–Si145 formed, and Sn15–Si145 parted"}, {"state": "saddle 1", "is": "a saddle", "energy_eV": 0.83, "lengths_Å": {"H147–Ge12": 2.27, "Si145–H147": 1.53}, "angles_deg": {"Si145–H147–Ge12": 89}, "imaginary_wavenumber_per_cm": 439, "stiff_vibrations_per_cm": [1985, 2102], "bonded_neighbours_Å": {"Ge12": "Ge11 2.46, Ge28 2.46, Ge24 2.46, Si145 2.72", "Si145": "H146 1.50, H147 1.53, Ge11 2.40, Ge12 2.72", "H147": "Si145 1.53"}, "loewdin_charges_e": {"Ge12": 0.08, "Si145": 0.12, "H147": -0.02, "mean of all atoms": 0.03}, "gap_eV": {"r²SCAN+rVV10": 0.5, "HSE06-D3(BJ)": 0.81}, "dipole_e_Å": -0.11, "other_bonds_since_the_reactants": "Sn15–Si145 parted"}, {"state": "intermediate 1", "is": "a minimum", "energy_eV": 0.61, "lengths_Å": {"H147–Ge12": 1.71, "Si145–H147": 1.73}, "other_bonds_since_the_reactants": "Ge12–Si145 formed, and Sn15–Si145 parted"}, {"state": "saddle 2", "is": "a saddle", "energy_eV": 0.73, "lengths_Å": {"H147–Ge12": 1.57, "Si145–H147": 2.42}, "angles_deg": {"Si145–H147–Ge12": 84}, "imaginary_wavenumber_per_cm": 117, "stiff_vibrations_per_cm": [1924, 2012], "bonded_neighbours_Å": {"Ge12": "H147 1.57, Ge28 2.45, Ge24 2.47, Ge11 2.72, Si145 2.73", "Si145": "H146 1.52, Ge11 2.33, Ge12 2.73", "H147": "Ge12 1.57"}, "loewdin_charges_e": {"Ge12": 0.07, "Si145": 0.1, "H147": 0.01, "mean of all atoms": 0.03}, "gap_eV": {"r²SCAN+rVV10": 0.75, "HSE06-D3(BJ)": 1.1}, "dipole_e_Å": -0.11, "other_bonds_since_the_reactants": "Sn15–Si145 parted"}, {"state": "the path's end", "is": "a minimum", "energy_eV": 0.6, "lengths_Å": {"H147–Ge12": 1.55, "Si145–H147": 3.25}, "stiff_vibrations_per_cm": [1969, 2001], "bonded_neighbours_Å": {"Ge12": "H147 1.55, Ge28 2.44, Ge24 2.45, Si145 2.45", "Si145": "H146 1.52, Ge11 2.31, Ge12 2.45", "H147": "Ge12 1.55"}, "loewdin_charges_e": {"Ge12": 0.09, "Si145": 0.0, "H147": -0.03, "mean of all atoms": 0.03}, "gap_eV": {"r²SCAN+rVV10": 0.74, "HSE06-D3(BJ)": 1.09}, "dipole_e_Å": -0.2, "other_bonds_since_the_reactants": "Ge12–Si145 formed, and Ge11–Ge12 and Sn15–Si145 parted"}]}, "structures": {"about": "Positions in Å of the reacting groups and the atoms that hold them, with the vacuum along +z. The slab is periodic in its plane, so two bonded atoms may be printed a cell apart. The minima and saddles are r²SCAN+rVV10's.", "the path's start": "Ge11 8.77 7.95 15.26; Ge12 11.37 8.00 15.22; Ge24 11.89 5.87 14.13; Ge28 11.91 10.13 14.14; Si145 10.09 8.00 17.21; H146 10.07 6.81 18.10; H147 10.02 9.27 17.99", "saddle 1": "Ge11 8.83 7.97 15.19; Ge12 11.29 7.99 15.15; Ge24 11.91 5.83 14.14; Ge28 11.91 10.15 14.14; Si145 9.76 8.04 17.40; H146 10.35 6.67 17.59; H147 10.98 8.93 17.20", "saddle 2": "Ge11 8.66 7.93 15.42; Ge12 11.37 8.02 15.25; Ge24 11.87 5.88 14.12; Ge28 11.90 10.14 14.13; Si145 9.76 8.34 17.43; H146 9.93 6.86 17.71; H147 12.03 7.99 16.67", "the path's end": "Ge11 8.67 7.92 15.26; Ge12 11.96 8.04 15.45; Ge24 11.96 5.96 14.16; Ge28 11.96 10.10 14.13; Si145 10.12 7.89 17.05; H146 10.10 6.37 17.11; H147 13.28 8.07 16.28"}, "notes_on_the_results": {"doubts": ["As relaxed, the path's start differs from the surface as it was built and described: it has gained 1 Ge–Si bond and has lost 1 Sn–Si bond.", "By the path's end, Ge11–Ge12 parted too. The equation doesn't show that, and the energies include it."]}, "run_times": ["relaxations with the learned potential PET-MAD and D3(BJ) (147 atoms): 41 s on 8 vCPUs (AMD EPYC).", "r²SCAN+rVV10 relaxation in our DFT code, with the learned potential PET-MAD choosing the steps, 8 runs (147 to 149 atoms): 91 to 1,080 s each on 16 vCPUs (AMD EPYC, Intel Xeon).", "r²SCAN+rVV10 single point in our DFT code, with a search for lower electronic states, 11 runs (147 atoms): 188 to 1,550 s each on 16 vCPUs (AMD EPYC, Intel Xeon).", "search for the step's paths with the learned potential PET-MAD and D3(BJ) (147 atoms): 2,773 s on 16 vCPUs (AMD EPYC).", "r²SCAN+rVV10 search for saddles and their ends in our DFT code, with the learned potential PET-MAD choosing the steps (147 atoms): 2,554 s on 16 vCPUs (AMD EPYC).", "rev-vdW-DF2 single point in our DFT code, with a search for lower electronic states, 2 runs (147 atoms): 152 to 294 s each on 16 vCPUs (AMD EPYC, Intel Xeon).", "RPBE single point in our DFT code, with a search for lower electronic states, 2 runs (147 atoms): 128 to 171 s each on 16 vCPUs (AMD EPYC).", "HSE06-D3(BJ) single point in our DFT code, with a search for lower electronic states (147 atoms): 38 s on one H200.", "rev-vdW-DF2 single points on 4 structures in our DFT code, with a search for lower electronic states (147 atoms): 682 s on 16 vCPUs (AMD EPYC).", "RPBE single points on 4 structures in our DFT code, with a search for lower electronic states (147 atoms): 482 s on 16 vCPUs (AMD EPYC).", "HSE06-D3(BJ) single points on 4 structures in our DFT code, with a search for lower electronic states (147 atoms): 155 s on one H200.", "r²SCAN+rVV10 force constants by finite differences in our DFT code, 5 runs (147 atoms): 951 to 1,586 s each on 16 vCPUs (AMD EPYC, Intel Xeon).", "search for the lowest product with the learned potential PET-MAD and D3(BJ) (147 atoms): 718 s on 16 vCPUs (AMD EPYC).", "a run of our DFT code that needed more memory (147 atoms): 565 s on 16 vCPUs (AMD EPYC).", "HSE06-D3(BJ) single point in our DFT code, with a search for lower electronic states (147 atoms): 1,559 s on 32 vCPUs (AMD EPYC 9755)."]}